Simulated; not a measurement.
{"formula": "Cs2HfI6", "space_group": "Fm-3m", "property": "spin–orbit splittings at the band edges", "method": {"name": "r²SCAN with spin–orbit coupling", "program": "dft", "known_error": "In our tests on 11 semiconductors with no atom heavier than tellurium, r²SCAN's split-off energies were typically 5% under the measured ones (in Carrier and Wei, arXiv:cond-mat/0403409), while its gaps are usually too narrow, and its spin splittings have had only one test against measurement (Sakano et al., arXiv:1205.3005)."}, "notes": ["The bands, and so the gap, were made self-consistent with spin–orbit coupling, with no atom moved.", "The crystal has an inversion, which with time reversal keeps every level twofold, so no band's spins are split.", "The remaining notes are on the crystal's structure and ground state.", "The gap of a halide in r²SCAN+rVV10 is typically 25 to 35% too narrow, by our tests.", "With spin–orbit coupling a gap in r²SCAN+rVV10 is usually too narrow, so it needn't be nearer the real one than the gap without."], "structure": {"cell": {"a": 11.579}, "sites": [["Cs", "8c", 0.25, 0.25, 0.25], ["Hf", "4a", 0, 0, 0], ["I", "24e", 0.2456, 0, 0]], "relaxed_in": "r²SCAN+rVV10", "starting_structure": "a measured one from the Crystallography Open Database"}, "values": {"r²SCAN_gap_without_the_coupling_eV": 2.43, "r²SCAN_gap_with_the_coupling_eV": 2.2, "valence_top_at": "Γ", "conduction_bottom_at": "Γ", "valence_spin_splitting_meV": 0, "valence_spin_splitting_coefficient_α_eV_Å": 0, "conduction_spin_splitting_meV": 0, "conduction_spin_splitting_coefficient_α_eV_Å": 0}, "ground_state": {"method": "r²SCAN+rVV10", "program": "dft", "energy_above_hull_meV_per_atom": 0, "magnetic_order": "none"}, "notes_on_the_results": {"notes": ["Without the coupling, the valence edge at Γ is a threefold level. With it, the second pair of levels there lies under 1 meV lower than the first, and the third 62 meV lower. The closest fit to one threefold level has a split-off energy of 62 meV. That doesn't count as a value, since without the coupling another level lies only 230 meV beyond it, and may be among those pairs.", "Without the coupling, the conduction edge isn't a threefold level that lies clear of the other bands, so it gets no split-off energy."]}, "run_times": {"this_property": ["r²SCAN single point, 2 runs (9 atoms): 8 s (3×3×3 k-mesh) and 10 s (5×5×5 k-mesh) on 4 vCPUs (AMD EPYC).", "r²SCAN single point with band energies, 2 runs (9 atoms, 3×3×3 k-mesh): 11 s (bands at 22 k-points) and 11 s (bands at 15 k-points) on 4 vCPUs (AMD EPYC).", "r²SCAN+SOC single point with band energies (9 atoms, 3×3×3 k-mesh, with a search for the band edges over many further k-points): 10 s on 16 vCPUs (AMD EPYC).", "Together these used 5.3 vCPU-minutes."]}}